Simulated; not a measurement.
{"formula": "CuI", "space_group": "F-43m", "property": "relaxed structure and ground state", "method": {"name": "r²SCAN", "program": "VASP 6.6.1", "in_general": "The crystal is relaxed with density functional theory in VASP, a plane-wave PAW code, using r²SCAN, a meta-GGA functional, with spin. DFT starts from a learned potential's guess (PET-MAD or PET-OMat) where that lies near the starting structure, and from the starting structure too where the guess goes far. A few collinear magnetic orders are tried wherever a moment survives, and the relaxation keeps the starting symmetry unless such an order lowers it. All this is at 0 K, for perfectly ordered crystals, without zero-point energy, spin–orbit coupling, a Hubbard U or long-range dispersion forces. VASP gives the energies, forces and stresses, and our own optimiser moves the atoms and the cell, with the stress corrected for the finite cutoff.", "caveats": ["r²SCAN binds monovalent Cu in halides too weakly against divalent Cu and the metal, by 0.3 to 0.5 eV for each Cu atom in our tests against measurement. So it makes the real CuCl, CuBr and CuI unstable, and halides with less Cu too stable.", "Spin–orbit coupling, which is left out, may narrow this gap. In our tests on 207 iodides, pooled over methods from PBE and r²SCAN to hybrids and G₀W₀, it took 0.2 eV off the gap in the median, and up to 0.5."]}, "notes": ["r²SCAN binds monovalent Cu in halides too weakly against divalent Cu and the metal, by 0.3 to 0.5 eV for each Cu atom in our tests against measurement. So it makes the real CuCl, CuBr and CuI unstable, and halides with less Cu too stable."], "values": {"volume_Å3_per_atom": 27.27, "density_g_per_cm3": 5.8, "formation_energy_eV_per_atom": -0.197, "cohesive_energy_eV_per_atom": 2.77, "band_gap_eV": 1.67, "least_direct_gap_eV": 1.67, "magnetic_order": "none"}, "structure": {"cell": {"a": 6.02}, "sites": [["Cu", "4a", 0, 0, 0], ["I", "4c", 0.25, 0.25, 0.25]], "relaxed_in": "r²SCAN", "starting_structure": "a measured one from the Crystallography Open Database", "before_relaxation": {"space_group": "F-43m", "cell": {"a": 6.054}, "sites": [["Cu", "4a", 0, 0, 0], ["I", "4c", 0.25, 0.25, 0.25]]}}, "measured": ["Measured at an unlisted temperature: a = 6.054 Å (Hull and Keen, Physical Review B, 1994; COD 9013920). The relaxed volume is 1.7% smaller."], "notes_on_the_results": {"notes": ["Relaxed CuI: space group F-43m, 2 atoms in the primitive cell, 27.27 Å³ per atom, 5.80 g/cm³", "Neighbours: Cu has 4 I at 2.61 Å [CuI₄ tetrahedron]. I has 4 Cu at 2.61 Å.", "Formation energy: −0.197 eV per atom, from fcc Cu (space group Fm-3m) and solid I₂ (space group Cmce).", "Cohesive energy: 2.77 eV per atom, from free atoms. The elements' own are Cu 3.89, I 1.25. These all leave out spin–orbit coupling, which usually lowers a free atom's energy more than a bound one's, and so would probably lower the crystal's cohesive energy by up to about 0.16 eV per atom.", "Magnetism: no moments survive from a start with parallel spins.", "Band gap (r²SCAN): 1.67 eV, direct, at Γ. Spin–orbit coupling, which is left out, may narrow this gap. In our tests on 207 iodides, pooled over methods from PBE and r²SCAN to hybrids and G₀W₀, it took 0.2 eV off the gap in the median, and up to 0.5."]}, "run_times": {"this_calculation": ["VASP, r²SCAN single point, 2 runs (2 atoms): 19 s (7×7×7 k-mesh) and 23 s (5×5×5 k-mesh, spin-polarised, light settings) on 4 vCPUs (AMD EPYC).", "The learned potential PET-OMat, finite-difference Hessian to precondition DFT's relaxation (2 atoms): 10 s on 4 vCPUs (AMD EPYC).", "VASP, r²SCAN relaxation (2 atoms, 5×5×5 k-mesh, 3 steps): 46 s on 4 vCPUs (AMD EPYC).", "VASP, r²SCAN single point with band energies (2 atoms, 6×6×6 k-mesh, bands at 47 k-points): 37 s on 4 vCPUs (AMD EPYC).", "Together these used 9.0 vCPU-minutes."]}}